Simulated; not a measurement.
{"formula": "La3Pd4Ge4", "space_group": "Immm", "property": "surface energy and work function", "of": {"face": "(1 0 0)", "termination": "La3Pd4Ge4, with La3Pd4Ge4 at 2.13 Å beneath it as cut"}, "method": {"name": "r²SCAN on a slab", "program": "dft", "known_error": "In our r²SCAN tests, work functions were 0.2 eV too low on average and up to 0.7 (37 faces of 16 crystals), and five elements' mean surface energies within 21% of measurement; compounds' are untested."}, "notes": ["The surface stress is rough: in our test on one face of a metal, it went from 0.8 to 1.9 N/m with the mesh and the thickness.", "The cut breaks 18.1 La–Ge (3.26 to 3.31 Å), 14.5 La–Pd (3.25 to 3.34 Å), 3.6 Pd–Ge (2.50 Å) and 3.6 Pd–Pd (3.06 Å) bonds per nm², for the two new faces together.", "The slab is bare and stoichiometric. A learned potential (PET-OMat) chose its cut and starting positions, from which r²SCAN relaxed it. A reconstruction may have been missed, and no other thickness was tried."], "values": {"surface_energy_J_per_m2": 1.3, "work_function_eV": 3.7, "tensile_surface_stress_averaged_over_directions_N_per_m": 0.9, "outer_atoms_move_out_from_slab_middle_A": {"Pd": {"least": -0.24, "greatest": -0.05}, "Ge": 0.03, "La": -0.18}}, "structure": {"cell": {"a": 4.252, "b": 4.399, "c": 25.158}, "sites": [["La", "2a", 0, 0, 0], ["La", "4j", 0.5, 0, 0.3518], ["Pd", "4i", 0, 0, 0.2495], ["Pd", "4j", 0.5, 0, 0.0975], ["Ge", "4i", 0, 0, 0.45], ["Ge", "4j", 0.5, 0, 0.1971]], "relaxed_in": "r²SCAN", "starting_structure": "a calculated one from the Materials Project", "slab": {"atoms": 55, "thickness_A": 10.6, "surface_cell": {"a": 4.4, "b": 25.16, "gamma": 90.0}}}, "ground_state": {"method": "r²SCAN", "program": "dft", "energy_above_hull_meV_per_atom": 0, "magnetic_order": "none"}, "run_times": {"this_property": ["The learned potential PET-OMat, first guess at the structure, which DFT may not use (11 atoms): 15 s on 4 vCPUs (AMD EPYC).", "The learned potential PET-OMat, screening and relaxations of candidate slabs, 3 runs (at most 112 atoms): from 51 s (1 face) to 5.7 min (15 faces) on 16 vCPUs (AMD EPYC), summing to 7.5 min.", "r²SCAN relaxation in a fixed cell, 3 runs (18 k-points, cell with vacuum): from 1.9 min to 2.6 min (both of those: 55 atoms, 5 steps) on 16 vCPUs (AMD EPYC), summing to 6.7 min.", "r²SCAN single point, 6 runs: from 45 s (11 atoms, 1,170 k-points) to 2.2 min (55 atoms, 39 k-points, cell with vacuum) on 16 vCPUs (AMD EPYC), summing to 9.3 min.", "Together these used 6.3 vCPU-hours.", "These runs were for 3 cuts of its faces together."]}}